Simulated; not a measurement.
{"formula": "Ba2CoO4", "space_group": "Pnma", "property": "effective masses", "method": {"name": "r²SCAN+U without spin–orbit coupling or phonons, as the bare bands' conductivity masses, averaged over each edge's carriers at 300 K", "program": "The DFT code and BoltzTraP2 26.3.1"}, "notes": ["A carrier's mass is the harmonic mean over directions.", "The distance to the next band is the least at one k-point, among the states within 0.1 eV of the edge.", "The masses are averaged over magnetic domains.", "The moments are held in their order, which a real crystal may have lost at 300 K. Another order, even of nearly the same energy, can halve or double a heavy mass.", "Values are capped at 50 mₑ. A heavier mass is only rough, and the interpolation's noise can make it far too light.", "These masses can depend strongly on the U, and with the same U two codes differed by a quarter in one of our tests. Real carriers in such a crystal may hop as small polarons, which are left out.", "The remaining notes are on the crystal's structure and ground state.", "In our tests on oxides, the gap in r²SCAN with a U missed measured ones by 0.5 eV on average, and was about as often too wide as too narrow.", "r²SCAN+U can choose the wrong magnetic order, or give one to a crystal that really has none."], "caution": "Some of these results are doubtful; see the notes after them.", "values": {"electron_mass_mₑ": 14, "electron_masses_by_direction_mₑ": {"along a": 5.8, "along b": 42, "along c": "over 50"}, "electron_density_of_states_mass_mₑ": 16, "effective_density_of_conduction_states_at_300_K_per_cm3": 1.6e+21, "distance_to_the_next_conduction_band_of_its_spin_eV": 0.0, "hole_mass_mₑ": 15, "hole_masses_by_direction_mₑ": {"along a": 12, "along c": 13, "along b": 21}, "hole_density_of_states_mass_mₑ": 8.6, "effective_density_of_valence_states_at_300_K_per_cm3": 6.3e+20, "distance_to_the_next_valence_band_of_its_spin_eV": 0.0}, "structure": {"cell": {"a": 7.633, "b": 5.878, "c": 10.494}, "sites": [["Ba", "4c", 0.0111, 0.25, 0.1905], ["Ba", "4c", 0.3514, 0.25, 0.9223], ["Co", "4c", 0.2761, 0.25, 0.5775], ["O", "4c", 0.0089, 0.25, 0.9162], ["O", "4c", 0.1912, 0.25, 0.4166], ["O", "8d", 0.1838, 0.0015, 0.6483]], "relaxed_in": "r²SCAN+U (U = 2.3 eV on Co)", "starting_structure": "a calculated one from the Materials Project"}, "ground_state": {"method": "r²SCAN+U", "program": "dft", "energy_above_hull_meV_per_atom": 0, "magnetic_order": "antiferromagnetic"}, "notes_on_the_results": {"notes": ["Electrons: 5.75 mₑ along a, 42.2 along b and 68 along c, with a harmonic mean of 14.1. Their density-of-states mass, with all bands and valleys, is 15.8 mₑ. Two bands of one spin meet at the edge.", "The gap of these bands, 1.88 eV, is well under HSE06's, 3.19, but HSE06 can overstate the gaps of such compounds, so either may be the nearer.", "The magnetic cell is twice as large as the crystal's primitive cell. That folds the bands, so the next band can be the same one, brought from another wavevector."], "on_the_method": {"known_error": "We have no test on magnets or on bands as narrow as its electrons' and holes', whose masses depend strongly on the functional and the U, and whose real carriers often hop as small polarons."}}, "run_times": {"this_property": ["r²SCAN+U single point with band energies, 8 runs (56 atoms, 48 k-points, spin-polarised): from 43 s (bands at 1 k-point) to 5.3 min (bands at 160 k-points) on 16 vCPUs (AMD EPYC), summing to 24 min.", "BoltzTraP2, band interpolation and Boltzmann transport (56 atoms, 46 bands, 147 irreducible k-points): 6 s on 4 vCPUs (Intel Xeon).", "Together these used 6.5 vCPU-hours."]}}